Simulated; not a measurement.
{"series": "Loss of an alkene from X in Nb(NtBu)X3, in the gas", "what_changes": "the ligand X", "about": "These values are gathered from the members' own records, and the series may have further members that aren't given here. A pair of members is compared in the methods that have both. The methods disagree on it if two put it in opposite orders, each by more than any stated margin, and it's otherwise too close to tell if one is within that margin. Signs are counted likewise. A percentage is null where the mean size is within the margin. Agreement between methods doesn't show that they're right.", "quantities": [{"quantity": "the reaction's enthalpy at 298 K, in kJ/mol", "methods_and_checks": ["Single points, in Gaussian bases, on PBE0-D3(BJ) structures, with shared vibrational and spin–orbit terms. CCSD(T) is in a triple-zeta basis, with MP2's correction to quadruple zeta. A member may never have been made. The check that follows covers only the members that are marked as within it. On 16 measured enthalpies of reductive elimination (of H2, CH4, SiH4 or a halogen, mostly from groups 13 and 14), ωB97M-V is off by a mean of 11 kJ/mol (3.7%), and passes the marks that were set beforehand."], "members": [{"member": "Nb(NtBu)(NEt2)3 (X = NEt2, diethylamido)", "ωB97M-V": 79.3, "PBE0-D3(BJ)": 92.9, "r²SCAN-D4": 83.7, "ωB97M(2)": 83.5}, {"member": "Nb(NtBu)(OiPr)3 (X = OiPr, isopropoxo)", "ωB97M-V": 77.1, "PBE0-D3(BJ)": 86.2, "r²SCAN-D4": 79.5, "ωB97M(2)": 79.1}, {"member": "Nb(NtBu)(OtBu)3 (X = OtBu, tert-butoxo)", "ωB97M-V": 78.2, "PBE0-D3(BJ)": 82.7, "r²SCAN-D4": 78.8, "ωB97M(2)": 82.4}], "agreement": {"margin": 4.0, "all methods": {"on_each_member's_sign": {"agree": 3, "disagree": 0}, "on_each_pair's_order": {"agree": 0, "disagree": 0, "too_close_to_tell": 3}}, "PBE0-D3(BJ) against ωB97M-V": {"on_each_member's_sign": {"agree": 3, "disagree": 0}, "on_each_pair's_order": {"agree": 0, "disagree": 0, "too_close_to_tell": 3}, "mean_difference": 9.07, "mean_absolute_difference_as_percent_of_the_mean_size": 11.6, "mean_absolute_difference_in_changes_between_members_as_percent_of_their_mean_size": null}, "r²SCAN-D4 against ωB97M-V": {"on_each_member's_sign": {"agree": 3, "disagree": 0}, "on_each_pair's_order": {"agree": 0, "disagree": 0, "too_close_to_tell": 3}, "mean_difference": 2.47, "mean_absolute_difference_as_percent_of_the_mean_size": 3.2, "mean_absolute_difference_in_changes_between_members_as_percent_of_their_mean_size": null}, "ωB97M(2) against ωB97M-V": {"on_each_member's_sign": {"agree": 3, "disagree": 0}, "on_each_pair's_order": {"agree": 0, "disagree": 0, "too_close_to_tell": 3}, "mean_difference": 3.47, "mean_absolute_difference_as_percent_of_the_mean_size": 4.4, "mean_absolute_difference_in_changes_between_members_as_percent_of_their_mean_size": null}}}, {"quantity": "the saddle point's enthalpy over the separate reactants at 298 K, in kJ/mol", "methods_and_checks": ["Single points, in Gaussian bases, on PBE0-D3(BJ) structures, with shared vibrational and spin–orbit terms. CCSD(T) is in a triple-zeta basis, with MP2's correction to quadruple zeta. A member may never have been made. The check that follows covers only the members that are marked as within it. A check on 9 measured activation energies (of β-hydride elimination from alkyls of B, Al and Ga, and of the decay of SiH4, Si2H6 and GeH4) missed its marks, as only 5 gave a saddle in PBE0. With ωB97M-V added for such saddles, 9 of the same cases give one, and ωB97M-V is off by a mean of 10 kJ/mol (6.3%), and most on Si2H6, whose saddle lies under its products. Its changes between like molecules are 83% off, and too few are clear for a verdict."], "members": [{"member": "Nb(NtBu)(NEt2)3 (X = NEt2, diethylamido)", "ωB97M-V": 268.6, "PBE0-D3(BJ)": 263.0, "r²SCAN-D4": 258.0, "ωB97M(2)": 268.5}, {"member": "Nb(NtBu)(OiPr)3 (X = OiPr, isopropoxo)", "ωB97M-V": 262.2, "PBE0-D3(BJ)": 256.8, "r²SCAN-D4": 239.9, "ωB97M(2)": 261.3}, {"member": "Nb(NtBu)(OtBu)3 (X = OtBu, tert-butoxo)", "ωB97M-V": 242.4, "PBE0-D3(BJ)": 237.3, "r²SCAN-D4": 219.5, "ωB97M(2)": 243.8}], "agreement": {"margin": 4.0, "all methods": {"on_each_member's_sign": {"agree": 3, "disagree": 0}, "on_each_pair's_order": {"agree": 3, "disagree": 0}}, "PBE0-D3(BJ) against ωB97M-V": {"on_each_member's_sign": {"agree": 3, "disagree": 0}, "on_each_pair's_order": {"agree": 3, "disagree": 0}, "mean_difference": -5.37, "mean_absolute_difference_as_percent_of_the_mean_size": 2.1, "mean_absolute_difference_in_changes_between_members_as_percent_of_their_mean_size": 1.9}, "r²SCAN-D4 against ωB97M-V": {"on_each_member's_sign": {"agree": 3, "disagree": 0}, "on_each_pair's_order": {"agree": 3, "disagree": 0}, "mean_difference": -18.6, "mean_absolute_difference_as_percent_of_the_mean_size": 7.2, "mean_absolute_difference_in_changes_between_members_as_percent_of_their_mean_size": 46.9}, "ωB97M(2) against ωB97M-V": {"on_each_member's_sign": {"agree": 3, "disagree": 0}, "on_each_pair's_order": {"agree": 3, "disagree": 0}, "mean_difference": 0.133, "mean_absolute_difference_as_percent_of_the_mean_size": 0.3, "mean_absolute_difference_in_changes_between_members_as_percent_of_their_mean_size": 8.8}}}]}